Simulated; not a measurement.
{"material": "TiN on Si(110)", "family": "metallic compounds on silicon and germanium", "design": {"semiconductor": "Si", "face": "(110)", "contact": "TiN"}, "name": "TiN on Si(110)", "semiconductor": "Si", "semiconductor_face": "(110)", "contact": "TiN", "contact_structure": "rock salt", "contact_space_group": "Fm-3m", "spin": "none, so any magnetic order is left out", "terminating_element": null, "segregated_element": null, "method": "Periodic cells of alternating semiconductor and contact, each with two interfaces and its own orientation of the contact, which takes the strain. The learned potential PET-MAD chose each cell's endings and arrangement. Our DFT code then relaxed all but the semiconductor's middle in r²SCAN (PAW, 480 eV). A barrier joins r²SCAN's Fermi level to the bulk's HSE06 band edges through the electrostatic potential in that middle, with spin–orbit coupling in the valence edge. It and the interface energy are means of the cell's two interfaces. The interface energy is against the bulk semiconductor and the strained contact, whose strain energy is the learned potential's, at the chemical potentials given, and against the pure element for any added atoms. A relaxation has settled once its forces are under 0.12 eV/Å and the next step promises under 0.03 eV, or once they are under 0.35 eV/Å and two steps have gained under 0.03 eV.", "check_against_measurements": {"summary": "This method failed its comparison with measurements on such contacts. Against published barriers of 12 compound contacts on Si and Ge, half of them sputtered nitrides and most with one reading, it was 0.30 eV off (root mean square). The difference between two contacts was 0.36 eV off, which is worse than the 0.26 eV of predicting none, and had the right sign in only 7 of 18 pairs that differ by 0.2 eV or more. Three of the nitrides, including the worst miss, had an amorphous layer at the interface, which the calculation lacks, but it fails without them too. SiGe and interface energies are unchecked. So these values are this method's, and aren't known to be a real contact's.", "properties": {}}, "notes": ["every interface is clean and at 0 K; the search lets the outer 3 to 4 Å of each crystal mix, which for a reactive metal can take up most or all of the contact, as that may be only 11 Å thick", "the search is short and can miss the lowest arrangement, and the barriers have no image lowering or band bending", "the k-mesh is shifted to leave out the zone's centre, so states at a band's very edge aren't sampled; a negative barrier means that the Fermi level lies in the band, and its size is rough", "VASP supplied the band edges' small steps from the k-mesh to the true extrema, and the spin–orbit shift"], "electron_barrier_eV": 0.42, "hole_barrier_eV": 0.7, "hse06_band_gap_eV": 1.12, "interface_energy_J_per_m2": 1.94, "values_are": "means over the cells", "cells_without_a_result": 0, "barrier_standard_error_eV": 0.07, "barrier_standard_error_is": "from the 0.14 eV by which such a contact's cells usually scatter", "chemical_potentials_against_the_elements_eV": {"Si": 0.0, "Ti": -1.95, "N": -1.95}, "cells": [{"contact_face": "(111)", "contact_strains_percent": [4.9, 2.8], "area_angstrom2": 83.7, "formula": "N50Si104Ti60", "electron_barrier_eV": 0.41, "hole_barrier_eV": 0.71, "interface_energy_J_per_m2": 1.83, "k_mesh": [6, 2, 1], "largest_force_eV_per_angstrom": 0.069, "relaxation_settled": true, "thickest_mixed_layer_angstrom": 0.0, "contact_atoms": 110, "contact_atoms_over_3.6_angstrom_from_the_semiconductors": 76, "structure_from_the_learned_potential": {"lattice_angstrom": [[0.0, 5.44, 0.0], [-15.386, 0.0, 0.0], [-3.484, -1.959, 39.147]], "species": ["Ti", "Ti", "Ti", "Ti", "Ti", "Ti", "Ti", "Ti", "Ti", "Ti", "N", "N", "N", "N", "N", "N", "N", "N", "N", "N", "Ti", "Ti", "Ti", "Ti", "Ti", "Ti", "Ti", "Ti", "Ti", "Ti", "Si", "Si", "Si", "Si", "Si", "Si", "Si", "Si", "Si", "Si", "Si", "Si", "Si", "Si", "Si", "Si", "Si", "Si", "Si", "Si", "Si", "Si", "Si", "Si", "Si", "Si", "Si", "Si", "Si", "Si", "Si", "Si", "Si", "Si", "Si", "Si", "Si", "Si", "Si", "Si", "Si", "Si", "Si", "Si", "Si", "Si", "Si", "Si", "Si", "Si", "Si", "Si", "Si", "Si", "Si", "Si", "Si", "Si", "Si", "Si", "Si", "Si", "Si", "Si", "Si", "Si", "Si", "Si", "Si", "Si", "Si", "Si", "Si", "Si", "Si", "Si", "Si", "Si", "Si", "Si", "Si", "Si", "Si", "Si", "Si", "Si", "Si", "Si", "Si", "Si", "Si", "Si", "Si", "Si", "Si", "Si", "Si", "Si", "Si", "Si", "Si", "Si", "Si", "Si", "Ti", "Ti", "Ti", "Ti", "Ti", "Ti", "Ti", "Ti", "Ti", "Ti", "N", "N", "N", "N", "N", "N", "N", "N", "N", "N", "Ti", "Ti", "Ti", "Ti", "Ti", "Ti", "Ti", "Ti", "Ti", "Ti", "N", "N", "N", "N", "N", "N", "N", "N", "N", "N", "Ti", "Ti", "Ti", "Ti", "Ti", "Ti", "Ti", "Ti", "Ti", "Ti", "N", "N", "N", "N", "N", "N", "N", "N", "N", "N", "Ti", "Ti", "Ti", "Ti", "Ti", "Ti", "Ti", "Ti", "Ti", "Ti", "N", "N", "N", "N", "N", "N", "N", "N", "N", "N"], "cartesian_positions_angstrom": [[-2.693, 4.398, -16.002], [-8.824, 4.398, -16.0], [-5.757, 4.393, -16.009], [-7.289, 1.64, -15.999], [-4.226, 1.64, -16.0], [-14.983, 4.436, -15.966], [-11.921, 4.435, -15.964], [-1.145, 1.638, -15.977], [-10.372, 1.637, -15.974], [-13.453, 1.664, -15.911], [-2.69, 2.539, -14.849], [-5.755, 2.567, -14.858], [-8.821, 2.538, -14.848], [-7.267, 5.261, -14.84], [-4.242, 5.261, -14.84], [-14.99, 2.575, -14.768], [-11.909, 2.575, -14.767], [-1.163, 5.331, -14.767], [-10.351, 5.33, -14.765], [-13.45, 5.348, -14.713], [-1.162, 3.49, -13.813], [-10.355, 3.489, -13.811], [-7.31, 3.409, -13.724], [-4.206, 3.408, -13.725], [-13.452, 3.554, -13.683], [-2.746, 0.752, -13.68], [-8.771, 0.751, -13.679], [-5.757, 0.768, -13.655], [-11.874, 0.774, -13.591], [-15.03, 0.773, -13.59], [-1.606, 2.191, -11.776], [-9.898, 2.195, -11.777], [-4.508, 4.877, -11.692], [-7.009, 4.878, -11.688], [-11.653, 3.995, -11.662], [-15.245, 4.0, -11.661], [-5.76, 2.754, -11.65], [-13.45, 2.271, -11.554], [-15.378, 5.279, -9.65], [-11.531, 5.278, -9.651], [-1.864, 1.302, -9.644], [-9.658, 1.3, -9.644], [-3.907, 0.171, -9.579], [-7.617, 0.168, -9.577], [-13.454, 1.181, -9.531], [-5.763, 1.625, -9.543], [-9.608, 2.714, -7.732], [-3.822, 4.146, -7.716], [-1.92, 2.716, -7.732], [-7.704, 4.144, -7.715], [-13.456, 2.644, -7.671], [-15.366, 4.012, -7.68], [-11.545, 4.012, -7.681], [-5.763, 2.857, -7.609], [-13.458, 1.323, -5.745], [-9.617, 1.371, -5.783], [-5.766, 1.376, -5.773], [-1.915, 1.372, -5.784], [-11.53, -0.018, -5.782], [-7.702, 0.021, -5.765], [-3.83, 0.022, -5.765], [-0.004, -0.017, -5.781], [-11.539, 4.08, -3.846], [-7.693, 4.08, -3.846], [-3.846, 4.08, -3.846], [0.0, 4.08, -3.846], [-9.616, 2.72, -3.846], [-5.77, 2.72, -3.846], [-1.923, 2.72, -3.846], [-13.462, 2.72, -3.846], [-9.616, 1.36, -1.923], [-5.77, 1.36, -1.923], [-1.923, 1.36, -1.923], [-13.462, 1.36, -1.923], [-7.693, 0.0, -1.923], [-3.846, 0.0, -1.923], [0.0, 0.0, -1.923], [-11.539, 0.0, -1.923], [-7.693, 4.08, 0.0], [-3.846, 4.08, 0.0], [0.0, 4.08, 0.0], [-11.539, 4.08, 0.0], [-5.77, 2.72, 0.0], [-1.923, 2.72, 0.0], [-13.462, 2.72, 0.0], [-9.616, 2.72, 0.0], [-5.77, 1.36, 1.923], [-1.923, 1.36, 1.923], [-13.462, 1.36, 1.923], [-9.616, 1.36, 1.923], [-3.846, 0.0, 1.923], [0.0, 0.0, 1.923], [-11.539, 0.0, 1.923], [-7.693, 0.0, 1.923], [-3.846, 4.08, 3.846], [0.0, 4.08, 3.846], [-11.539, 4.08, 3.846], [-7.693, 4.08, 3.846], [-1.923, 2.72, 3.846], [-13.462, 2.72, 3.846], [-9.616, 2.72, 3.846], [-5.77, 2.72, 3.846], [-1.94, 1.34, 5.766], [-13.453, 1.34, 5.767], [-9.625, 1.378, 5.782], [-5.767, 1.378, 5.782], [-0.004, -0.015, 5.772], [-11.538, -0.01, 5.782], [-7.697, 0.037, 5.744], [-3.856, -0.01, 5.782], [-15.393, 3.946, 7.61], [-9.61, 2.79, 7.678], [-5.79, 2.79, 7.679], [-7.699, 4.159, 7.672], [-3.853, 4.089, 7.731], [-11.547, 4.088, 7.73], [-1.95, 2.66, 7.712], [-13.452, 2.66, 7.713], [-15.396, 5.177, 9.544], [-7.703, 0.18, 9.535], [-1.867, 1.191, 9.57], [-13.537, 1.19, 9.57], [-11.497, 0.058, 9.642], [-3.907, 0.059, 9.644], [-9.626, 1.521, 9.645], [-5.778, 1.52, 9.646], [-7.697, 4.53, 11.556], [-15.396, 4.043, 11.649], [-5.903, 2.799, 11.658], [-9.496, 2.795, 11.659], [-1.259, 1.914, 11.685], [-14.139, 1.916, 11.686], [-11.242, 4.608, 11.773], [-4.147, 4.604, 11.776], [-6.121, 0.585, 13.588], [-9.28, 0.584, 13.587], [-0.009, 0.593, 13.652], [-12.383, 0.606, 13.676], [-3.019, 0.608, 13.676], [-7.698, 3.244, 13.677], [-1.56, 3.388, 13.72], [-13.846, 3.39, 13.722], [-10.796, 3.309, 13.806], [-4.603, 3.308, 13.807], [-7.701, 1.452, 14.709], [-10.801, 1.469, 14.762], [-4.602, 1.469, 14.764], [-9.241, 4.222, 14.762], [-6.158, 4.222, 14.764], [-1.521, 1.538, 14.839], [-13.882, 1.538, 14.838], [-12.33, 4.26, 14.842], [-3.074, 4.26, 14.846], [-0.01, 4.23, 14.858], [-7.702, 5.139, 15.906], [-4.623, 5.164, 15.97], [-10.783, 5.163, 15.969], [-9.233, 2.365, 15.961], [-6.17, 2.366, 15.963], [-13.866, 5.162, 15.994], [-1.543, 5.162, 15.997], [-12.332, 2.404, 15.996], [-3.075, 2.403, 16.0], [-0.012, 2.41, 16.008], [-6.165, 0.589, 17.169], [-4.626, 3.317, 17.183], [-9.231, 0.589, 17.167], [-7.697, 3.312, 17.156], [-12.318, 0.606, 17.199], [-10.772, 3.316, 17.178], [-0.01, 0.614, 17.217], [-13.858, 3.332, 17.208], [-3.083, 0.606, 17.204], [-1.546, 3.332, 17.211], [-9.237, 4.22, 18.363], [-7.7, 1.502, 18.365], [-12.314, 4.231, 18.394], [-10.776, 1.51, 18.38], [-0.012, 4.239, 18.417], [-13.858, 1.518, 18.41], [-3.092, 4.234, 18.403], [-1.552, 1.52, 18.416], [-6.164, 4.222, 18.368], [-4.626, 1.512, 18.388], [-7.696, 5.134, 19.552], [-6.159, 2.416, 19.559], [-10.774, 5.136, 19.559], [-9.234, 2.414, 19.551], [-13.858, 5.143, 19.583], [-12.316, 2.42, 19.571], [-1.551, 5.146, 19.59], [-0.012, 2.425, 19.592], [-4.623, 5.14, 19.571], [-3.087, 2.423, 19.584], [-10.778, 3.324, 20.734], [-9.238, 0.603, 20.726], [-13.86, 3.332, 20.763], [-12.322, 0.611, 20.749], [-1.551, 3.34, 20.777], [-0.014, 0.622, 20.78], [-4.624, 3.33, 20.755], [-3.087, 0.62, 20.774], [-7.699, 3.323, 20.728], [-6.159, 0.608, 20.74], [-9.236, 4.226, 21.925], [-7.7, 1.508, 21.932], [-12.313, 4.234, 21.943], [-10.773, 1.508, 21.935], [-0.016, 4.25, 21.975], [-13.86, 1.522, 21.962], [-3.081, 4.25, 21.972], [-1.548, 1.527, 21.984], [-6.163, 4.233, 21.938], [-4.619, 1.522, 21.958]]}, "structure_relaxed_in_r2scan": {"lattice_angstrom": [[0.0, 5.44, 0.0], [-15.386, 0.0, 0.0], [-3.48, -1.998, 39.183]], "species": ["Ti", "Ti", "Ti", "Ti", "Ti", "Ti", "Ti", "Ti", "Ti", "Ti", "N", "N", "N", "N", "N", "N", "N", "N", "N", "N", "Ti", "Ti", "Ti", "Ti", "Ti", "Ti", "Ti", "Ti", "Ti", "Ti", "Si", "Si", "Si", "Si", "Si", "Si", "Si", "Si", "Si", "Si", "Si", "Si", "Si", "Si", "Si", "Si", "Si", "Si", "Si", "Si", "Si", "Si", "Si", "Si", "Si", "Si", "Si", "Si", "Si", "Si", "Si", "Si", "Si", "Si", "Si", "Si", "Si", "Si", "Si", "Si", "Si", "Si", "Si", "Si", "Si", "Si", "Si", "Si", "Si", "Si", "Si", "Si", "Si", "Si", "Si", "Si", "Si", "Si", "Si", "Si", "Si", "Si", "Si", "Si", "Si", "Si", "Si", "Si", "Si", "Si", "Si", "Si", "Si", "Si", "Si", "Si", "Si", "Si", "Si", "Si", "Si", "Si", "Si", "Si", "Si", "Si", "Si", "Si", "Si", "Si", "Si", "Si", "Si", "Si", "Si", "Si", "Si", "Si", "Si", "Si", "Si", "Si", "Si", "Si", "Ti", "Ti", "Ti", "Ti", "Ti", "Ti", "Ti", "Ti", "Ti", "Ti", "N", "N", "N", "N", "N", "N", "N", "N", "N", "N", "Ti", "Ti", "Ti", "Ti", "Ti", "Ti", "Ti", "Ti", "Ti", "Ti", "N", "N", "N", "N", "N", "N", "N", "N", "N", "N", "Ti", "Ti", "Ti", "Ti", "Ti", "Ti", "Ti", "Ti", "Ti", "Ti", "N", "N", "N", "N", "N", "N", "N", "N", "N", "N", "Ti", "Ti", "Ti", "Ti", "Ti", "Ti", "Ti", "Ti", "Ti", "Ti", "N", "N", "N", "N", "N", "N", "N", "N", "N", "N"], "cartesian_positions_angstrom": [[-2.69, 4.395, -16.006], [-8.828, 4.396, -15.998], [-5.757, 4.412, -16.061], [-7.296, 1.654, -16.013], [-4.222, 1.653, -16.015], [-14.989, 4.458, -15.976], [-11.921, 4.459, -15.981], [-1.142, 1.658, -16.002], [-10.379, 1.662, -15.994], [-13.452, 1.708, -15.914], [-2.704, 2.551, -14.841], [-5.758, 2.561, -14.87], [-8.814, 2.552, -14.836], [-7.266, 5.267, -14.849], [-4.25, 5.266, -14.851], [-15.006, 2.607, -14.76], [-11.903, 2.61, -14.758], [-1.171, 5.356, -14.77], [-10.351, 5.358, -14.764], [-13.454, 5.388, -14.735], [-1.187, 3.523, -13.808], [-10.335, 3.524, -13.806], [-7.267, 3.436, -13.757], [-4.25, 3.437, -13.755], [-13.455, 3.612, -13.67], [-2.738, 0.774, -13.718], [-8.778, 0.777, -13.715], [-5.76, 0.715, -13.671], [-11.882, 0.788, -13.611], [-15.028, 0.788, -13.613], [-1.475, 2.109, -11.784], [-10.059, 2.104, -11.783], [-4.516, 4.852, -11.676], [-7.011, 4.853, -11.677], [-11.67, 4.037, -11.676], [-15.242, 4.036, -11.678], [-5.763, 2.739, -11.66], [-13.451, 2.223, -11.602], [-15.36, 5.271, -9.632], [-11.555, 5.27, -9.629], [-1.838, 1.296, -9.632], [-9.692, 1.295, -9.631], [-3.888, 0.158, -9.57], [-7.641, 0.158, -9.57], [-13.457, 1.203, -9.53], [-5.764, 1.596, -9.55], [-9.617, 2.706, -7.726], [-3.819, 4.135, -7.711], [-1.915, 2.707, -7.726], [-7.713, 4.135, -7.712], [-13.459, 2.637, -7.659], [-15.364, 4.009, -7.669], [-11.555, 4.008, -7.667], [-5.766, 2.849, -7.622], [-13.461, 1.317, -5.737], [-9.615, 1.368, -5.78], [-5.768, 1.373, -5.778], [-1.92, 1.368, -5.78], [-11.53, -0.018, -5.776], [-7.704, 0.016, -5.766], [-3.831, 0.017, -5.766], [-0.005, -0.019, -5.776], [-11.539, 4.08, -3.846], [-7.693, 4.08, -3.846], [-3.846, 4.08, -3.846], [0.0, 4.08, -3.846], [-9.616, 2.72, -3.846], [-5.77, 2.72, -3.846], [-1.923, 2.72, -3.846], [-13.462, 2.72, -3.846], [-9.616, 1.36, -1.923], [-5.77, 1.36, -1.923], [-1.923, 1.36, -1.923], [-13.462, 1.36, -1.923], [-7.693, 0.0, -1.923], [-3.846, 0.0, -1.923], [0.0, 0.0, -1.923], [-11.539, 0.0, -1.923], [-7.693, 4.08, 0.0], [-3.846, 4.08, 0.0], [0.0, 4.08, 0.0], [-11.539, 4.08, 0.0], [-5.77, 2.72, 0.0], [-1.923, 2.72, 0.0], [-13.462, 2.72, 0.0], [-9.616, 2.72, 0.0], [-5.77, 1.36, 1.923], [-1.923, 1.36, 1.923], [-13.462, 1.36, 1.923], [-9.616, 1.36, 1.923], [-3.846, 0.0, 1.923], [0.0, 0.0, 1.923], [-11.539, 0.0, 1.923], [-7.693, 0.0, 1.923], [-3.846, 4.08, 3.846], [0.0, 4.08, 3.846], [-11.539, 4.08, 3.846], [-7.693, 4.08, 3.846], [-1.923, 2.72, 3.846], [-13.462, 2.72, 3.846], [-9.616, 2.72, 3.846], [-5.77, 2.72, 3.846], [-1.938, 1.346, 5.766], [-13.451, 1.346, 5.767], [-9.624, 1.381, 5.775], [-5.764, 1.381, 5.776], [-0.001, -0.01, 5.775], [-11.54, -0.004, 5.777], [-7.694, 0.046, 5.734], [-3.849, -0.005, 5.777], [-15.388, 3.957, 7.62], [-9.6, 2.8, 7.662], [-5.791, 2.796, 7.666], [-7.694, 4.169, 7.656], [-3.854, 4.099, 7.724], [-11.538, 4.099, 7.724], [-1.949, 2.671, 7.708], [-13.441, 2.671, 7.71], [-15.388, 5.212, 9.547], [-7.697, 0.164, 9.525], [-1.879, 1.21, 9.565], [-13.511, 1.21, 9.568], [-11.46, 0.073, 9.626], [-3.93, 0.071, 9.628], [-9.598, 1.538, 9.621], [-5.794, 1.536, 9.629], [-7.72, 4.589, 11.598], [-15.39, 4.069, 11.654], [-5.913, 2.775, 11.674], [-9.484, 2.763, 11.671], [-1.252, 1.957, 11.671], [-14.142, 1.956, 11.673], [-11.072, 4.714, 11.777], [-4.286, 4.698, 11.779], [-6.126, 0.585, 13.606], [-9.272, 0.584, 13.603], [-0.009, 0.657, 13.665], [-12.376, 0.595, 13.706], [-3.03, 0.599, 13.711], [-7.697, 3.2, 13.663], [-1.52, 3.376, 13.747], [-13.888, 3.375, 13.752], [-10.819, 3.288, 13.799], [-4.581, 3.289, 13.802], [-7.7, 1.424, 14.728], [-10.804, 1.454, 14.756], [-4.598, 1.457, 14.762], [-9.252, 4.202, 14.751], [-6.148, 4.206, 14.753], [-1.518, 1.547, 14.844], [-13.888, 1.546, 14.842], [-12.34, 4.261, 14.828], [-3.065, 4.262, 14.834], [-0.011, 4.252, 14.862], [-7.703, 5.105, 15.906], [-4.626, 5.156, 15.994], [-10.776, 5.152, 15.985], [-9.233, 2.354, 15.973], [-6.165, 2.356, 15.969], [-13.858, 5.16, 16.004], [-1.546, 5.161, 16.006], [-12.326, 2.417, 15.99], [-3.079, 2.418, 15.998], [-0.012, 2.402, 16.054], [-6.167, 0.574, 17.176], [-4.627, 3.311, 17.191], [-9.232, 0.574, 17.17], [-7.698, 3.297, 17.155], [-12.321, 0.597, 17.206], [-10.776, 3.307, 17.184], [-0.011, 0.611, 17.227], [-13.858, 3.335, 17.218], [-3.085, 0.602, 17.212], [-1.549, 3.336, 17.224], [-9.236, 4.197, 18.37], [-7.701, 1.488, 18.378], [-12.307, 4.193, 18.423], [-10.778, 1.502, 18.4], [-0.012, 4.241, 18.444], [-13.859, 1.519, 18.437], [-3.091, 4.199, 18.43], [-1.554, 1.522, 18.441], [-6.169, 4.191, 18.393], [-4.618, 1.51, 18.416], [-7.696, 5.116, 19.564], [-6.161, 2.401, 19.568], [-10.779, 5.124, 19.574], [-9.234, 2.397, 19.564], [-13.856, 5.134, 19.6], [-12.317, 2.409, 19.587], [-1.553, 5.142, 19.61], [-0.015, 2.421, 19.61], [-4.624, 5.129, 19.587], [-3.088, 2.417, 19.606], [-10.776, 3.299, 20.738], [-9.237, 0.577, 20.731], [-13.857, 3.316, 20.774], [-12.328, 0.625, 20.752], [-1.548, 3.331, 20.797], [-0.013, 0.622, 20.804], [-4.631, 3.308, 20.759], [-3.08, 0.627, 20.782], [-7.696, 3.296, 20.733], [-6.158, 0.619, 20.744], [-9.238, 4.206, 21.948], [-7.699, 1.482, 21.95], [-12.314, 4.22, 21.969], [-10.777, 1.482, 21.956], [-0.018, 4.243, 22.004], [-13.859, 1.51, 21.99], [-3.082, 4.242, 21.999], [-1.551, 1.52, 22.019], [-6.164, 4.215, 21.963], [-4.622, 1.506, 21.984]]}}, {"contact_face": "(100)", "contact_strains_percent": [4.9, -1.1], "area_angstrom2": 83.7, "formula": "N63Si106Ti65", "electron_barrier_eV": 0.42, "hole_barrier_eV": 0.7, "interface_energy_J_per_m2": 2.16, "k_mesh": [4, 4, 1], "largest_force_eV_per_angstrom": 0.064, "relaxation_settled": true, "thickest_mixed_layer_angstrom": 0.4, "contact_atoms": 128, "contact_atoms_over_3.6_angstrom_from_the_semiconductors": 90, "structure_from_the_learned_potential": {"lattice_angstrom": [[7.693, 5.44, 0.0], [-7.693, 5.44, 0.0], [1.69, -3.045, 41.22]], "species": ["N", "N", "N", "N", "N", "N", "N", "N", "N", "Ti", "Ti", "Ti", "Ti", "Ti", "Ti", "Ti", "Ti", "Ti", "Ti", "Ti", "N", "Ti", "N", "Ti", "Ti", "N", "Ti", "N", "Ti", "N", "N", "N", "N", "Ti", "Ti", "N", "Si", "Ti", "Si", "Si", "Si", "Si", "Si", "Si", "Si", "Si", "Si", "Si", "Si", "Si", "Si", "Si", "Si", "Si", "Si", "Si", "Si", "Si", "Si", "Si", "Si", "Si", "Si", "Si", "Si", "Si", "Si", "Si", "Si", "Si", "Si", "Si", "Si", "Si", "Si", "Si", "Si", "Si", "Si", "Si", "Si", "Si", "Si", "Si", "Si", "Si", "Si", "Si", "Si", "Si", "Si", "Si", "Si", "Si", "Si", "Si", "Si", "Si", "Si", "Si", "Si", "Si", "Si", "Si", "Si", "Si", "Si", "Si", "Si", "Si", "Si", "Si", "Si", "Si", "Si", "Si", "Si", "Si", "Si", "Si", "Si", "Si", "Si", "Si", "Si", "Si", "Si", "Si", "Si", "Si", "Si", "Si", "Si", "Si", "Si", "Si", "Si", "Si", "Si", "Si", "Si", "Si", "Ti", "Si", "N", "Ti", "Ti", "N", "N", "N", "N", "Ti", "N", "Ti", "Ti", "N", "Ti", "N", "Ti", "N", "Ti", "Ti", "Ti", "Ti", "Ti", "Ti", "Ti", "Ti", "Ti", "Ti", "Ti", "N", "N", "N", "N", "N", "N", "N", "N", "N", "N", "N", "N", "N", "N", "N", "N", "N", "N", "Ti", "Ti", "Ti", "Ti", "Ti", "Ti", "Ti", "Ti", "Ti", "N", "N", "N", "N", "N", "N", "N", "N", "N", "Ti", "Ti", "Ti", "Ti", "Ti", "Ti", "Ti", "Ti", "Ti", "N", "N", "N", "N", "N", "N", "N", "N", "N", "Ti", "Ti", "Ti", "Ti", "Ti", "Ti", "Ti", "Ti", "Ti"], "cartesian_positions_angstrom": [[-1.678, 2.466, -16.402], [1.745, 7.299, -16.391], [-4.219, 4.282, -16.396], [0.041, 4.887, -16.379], [-2.524, 6.705, -16.372], [-0.814, 9.119, -16.372], [4.299, 5.481, -16.369], [2.592, 3.073, -16.363], [0.886, 0.646, -16.372], [6.429, 5.784, -16.416], [1.316, 9.405, -16.411], [3.881, 7.593, -16.41], [-0.397, 7.006, -16.407], [-2.081, 4.602, -16.41], [4.74, 3.368, -16.4], [0.452, 2.779, -16.403], [-4.652, 6.407, -16.371], [2.159, 5.191, -16.321], [-4.151, 4.183, -14.367], [0.783, 0.624, -14.354], [1.364, 9.413, -14.379], [2.555, 3.093, -14.326], [4.736, 3.394, -14.363], [4.378, 5.477, -14.326], [1.699, 7.387, -14.324], [3.896, 7.611, -14.355], [-0.054, 4.88, -14.319], [0.43, 2.74, -14.345], [-1.663, 2.441, -14.318], [-2.081, 4.592, -14.329], [-0.368, 7.014, -14.326], [6.42, 5.798, -14.314], [-4.672, 6.384, -14.299], [-2.409, 6.774, -14.255], [-0.811, 9.132, -14.238], [2.146, 5.218, -14.16], [-4.378, 6.336, -12.532], [2.049, 5.339, -12.156], [-1.982, 7.964, -11.68], [-1.959, 2.769, -11.651], [-0.04, 9.452, -11.621], [1.858, 8.041, -11.608], [-0.025, 4.084, -11.576], [-3.977, 4.095, -11.48], [4.067, 4.165, -11.471], [2.06, 2.729, -11.458], [7.657, 5.437, -9.72], [-1.906, 1.445, -9.683], [-1.906, 6.772, -9.658], [0.04, 5.432, -9.626], [1.938, 6.821, -9.604], [3.887, 5.5, -9.563], [-3.864, 5.442, -9.562], [-5.782, 6.802, -9.556], [-0.009, 9.549, -7.747], [-1.909, 8.152, -7.732], [-1.902, 2.724, -7.703], [0.014, 4.088, -7.685], [3.853, 4.068, -7.688], [1.918, 8.19, -7.686], [1.917, 2.728, -7.657], [-3.83, 4.072, -7.666], [1.924, 6.801, -5.775], [-1.918, 6.813, -5.783], [-1.915, 1.362, -5.776], [1.924, 1.35, -5.755], [-3.838, 5.445, -5.758], [-0.001, -0.008, -5.784], [-0.001, 5.449, -5.767], [3.853, 5.441, -5.771], [-3.846, 4.08, -3.846], [0.0, 9.519, -3.846], [0.0, 4.08, -3.846], [3.846, 4.08, -3.846], [-1.923, 8.159, -3.846], [1.923, 2.72, -3.846], [1.923, 8.159, -3.846], [-1.923, 2.72, -3.846], [-1.923, 6.8, -1.923], [1.923, 1.36, -1.923], [1.923, 6.8, -1.923], [-1.923, 1.36, -1.923], [-7.693, 5.44, -1.923], [3.846, 5.44, -1.923], [-3.846, 5.44, -1.923], [0.0, 5.44, -1.923], [0.0, 9.519, 0.0], [3.846, 4.08, 0.0], [-3.846, 4.08, 0.0], [0.0, 4.08, 0.0], [1.923, 2.72, 0.0], [-1.923, 2.72, 0.0], [-1.923, 8.159, 0.0], [1.923, 8.159, 0.0], [1.923, 1.36, 1.923], [-1.923, 1.36, 1.923], [-1.923, 6.8, 1.923], [1.923, 6.8, 1.923], [3.846, 5.44, 1.923], [0.0, 5.44, 1.923], [-7.693, 5.44, 1.923], [-3.846, 5.44, 1.923], [3.846, 4.08, 3.846], [0.0, 4.08, 3.846], [0.0, 9.519, 3.846], [-3.846, 4.08, 3.846], [-1.923, 2.72, 3.846], [1.923, 8.159, 3.846], [1.923, 2.72, 3.846], [-1.923, 8.159, 3.846], [-1.925, 1.368, 5.781], [1.917, 6.784, 5.752], [1.917, 1.356, 5.773], [-1.922, 6.796, 5.775], [-0.008, 5.426, 5.786], [-3.847, 5.436, 5.773], [3.848, 5.439, 5.76], [-0.008, 0.005, 5.769], [3.85, 4.058, 7.663], [1.904, 8.157, 7.656], [1.904, 2.738, 7.687], [-3.853, 4.057, 7.687], [0.001, 9.518, 7.684], [-1.914, 8.152, 7.705], [-1.924, 2.701, 7.732], [-0.024, 4.097, 7.746], [3.812, 5.422, 9.561], [1.892, 6.78, 9.547], [-3.824, 5.481, 9.568], [-5.773, 6.803, 9.604], [-7.67, 5.415, 9.63], [5.768, 6.753, 9.654], [-1.924, 6.868, 9.682], [-0.056, 5.417, 9.724], [2.036, 8.142, 11.45], [-3.653, 4.136, 11.473], [3.694, 4.074, 11.48], [-0.043, 9.498, 11.575], [1.837, 2.58, 11.608], [-0.062, 3.987, 11.623], [-1.978, 8.187, 11.653], [-2.012, 2.495, 11.682], [-5.664, 5.319, 12.155], [3.288, 6.316, 12.528], [-5.57, 5.192, 14.159], [-0.835, 3.67, 14.247], [5.26, 6.749, 14.257], [2.995, 6.361, 14.294], [-1.297, 5.775, 14.317], [-0.393, 1.55, 14.327], [5.587, 4.566, 14.327], [-1.69, 7.856, 14.32], [0.404, 8.157, 14.345], [-0.078, 10.294, 14.321], [1.678, 1.922, 14.326], [-3.822, 7.587, 14.358], [-3.341, 5.451, 14.331], [-2.98, 3.371, 14.364], [2.53, 8.509, 14.33], [1.339, 3.949, 14.38], [3.516, 4.16, 14.37], [0.761, 6.038, 14.357], [-5.559, 5.166, 16.326], [3.019, 6.383, 16.372], [0.428, 8.193, 16.404], [-2.976, 3.343, 16.404], [-0.42, 1.541, 16.409], [5.587, 4.578, 16.411], [-3.834, 7.569, 16.416], [1.295, 3.94, 16.415], [-1.289, 5.76, 16.42], [0.862, 6.062, 16.37], [2.568, 8.489, 16.365], [-3.418, 5.458, 16.372], [-0.837, 3.656, 16.376], [5.146, 6.682, 16.373], [0.016, 10.303, 16.38], [1.722, 1.835, 16.393], [3.45, 4.259, 16.397], [-1.702, 7.882, 16.405], [-3.833, 7.578, 18.526], [5.571, 4.561, 18.519], [-0.412, 1.538, 18.516], [-1.27, 5.766, 18.521], [0.441, 8.184, 18.514], [-5.543, 5.163, 18.486], [1.298, 3.955, 18.52], [3.007, 6.371, 18.494], [-2.98, 3.35, 18.516], [0.862, 6.071, 18.493], [2.573, 8.488, 18.481], [-3.407, 5.468, 18.491], [3.438, 4.258, 18.5], [5.142, 6.68, 18.498], [-0.843, 3.656, 18.506], [-1.697, 7.883, 18.508], [0.011, 10.3, 18.488], [1.722, 1.84, 18.498], [-1.697, 7.882, 20.621], [0.017, 10.301, 20.602], [1.727, 1.837, 20.613], [0.871, 6.07, 20.605], [2.58, 8.489, 20.605], [-3.407, 5.466, 20.615], [3.434, 4.256, 20.613], [5.142, 6.676, 20.608], [-0.841, 3.653, 20.614], [3.005, 6.376, 20.604], [-2.981, 3.353, 20.615], [-1.272, 5.769, 20.615], [5.568, 4.561, 20.611], [-0.413, 1.539, 20.61], [1.297, 3.956, 20.614], [0.443, 8.187, 20.61], [-5.541, 5.164, 20.61], [-3.835, 7.58, 20.619], [0.442, 8.184, 22.702], [-5.54, 5.162, 22.703], [-3.832, 7.581, 22.738], [3.009, 6.374, 22.699], [-2.976, 3.35, 22.725], [-1.269, 5.768, 22.71], [5.572, 4.557, 22.702], [-0.411, 1.539, 22.701], [1.298, 3.956, 22.707], [5.148, 6.677, 22.724], [-0.84, 3.658, 22.726], [0.869, 6.074, 22.717], [0.016, 10.301, 22.718], [1.722, 1.838, 22.734], [3.432, 4.259, 22.728], [2.574, 8.489, 22.728], [-3.41, 5.466, 22.743], [-1.696, 7.886, 22.739]]}, "structure_relaxed_in_r2scan": {"lattice_angstrom": [[7.693, 5.44, 0.0], [-7.693, 5.44, 0.0], [1.688, -3.035, 41.18]], "species": ["N", "N", "N", "N", "N", "N", "N", "N", "N", "Ti", "Ti", "Ti", "Ti", "Ti", "Ti", "Ti", "Ti", "Ti", "Ti", "Ti", "N", "Ti", "N", "Ti", "Ti", "N", "Ti", "N", "Ti", "N", "N", "N", "N", "Ti", "Ti", "N", "Si", "Ti", "Si", "Si", "Si", "Si", "Si", "Si", "Si", "Si", "Si", "Si", "Si", "Si", "Si", "Si", "Si", "Si", "Si", "Si", "Si", "Si", "Si", "Si", "Si", "Si", "Si", "Si", "Si", "Si", "Si", "Si", "Si", "Si", "Si", "Si", "Si", "Si", "Si", "Si", "Si", "Si", "Si", "Si", "Si", "Si", "Si", "Si", "Si", "Si", "Si", "Si", "Si", "Si", "Si", "Si", "Si", "Si", "Si", "Si", "Si", "Si", "Si", "Si", "Si", "Si", "Si", "Si", "Si", "Si", "Si", "Si", "Si", "Si", "Si", "Si", "Si", "Si", "Si", "Si", "Si", "Si", "Si", "Si", "Si", "Si", "Si", "Si", "Si", "Si", "Si", "Si", "Si", "Si", "Si", "Si", "Si", "Si", "Si", "Si", "Si", "Si", "Si", "Si", "Si", "Si", "Ti", "Si", "N", "Ti", "Ti", "N", "N", "N", "N", "Ti", "N", "Ti", "Ti", "N", "Ti", "N", "Ti", "N", "Ti", "Ti", "Ti", "Ti", "Ti", "Ti", "Ti", "Ti", "Ti", "Ti", "Ti", "N", "N", "N", "N", "N", "N", "N", "N", "N", "N", "N", "N", "N", "N", "N", "N", "N", "N", "Ti", "Ti", "Ti", "Ti", "Ti", "Ti", "Ti", "Ti", "Ti", "N", "N", "N", "N", "N", "N", "N", "N", "N", "Ti", "Ti", "Ti", "Ti", "Ti", "Ti", "Ti", "Ti", "Ti", "N", "N", "N", "N", "N", "N", "N", "N", "N", "Ti", "Ti", "Ti", "Ti", "Ti", "Ti", "Ti", "Ti", "Ti"], "cartesian_positions_angstrom": [[-1.681, 2.451, -16.381], [1.735, 7.288, -16.376], [-4.219, 4.259, -16.374], [0.032, 4.872, -16.358], [-2.523, 6.697, -16.355], [-0.82, 9.107, -16.349], [4.295, 5.471, -16.342], [2.576, 3.063, -16.336], [0.878, 0.633, -16.336], [6.419, 5.763, -16.399], [1.331, 9.405, -16.39], [3.876, 7.584, -16.403], [-0.404, 6.998, -16.4], [-2.101, 4.59, -16.379], [4.709, 3.335, -16.395], [0.464, 2.751, -16.395], [-4.654, 6.397, -16.324], [2.161, 5.166, -16.289], [-4.141, 4.147, -14.365], [0.746, 0.57, -14.307], [1.374, 9.392, -14.375], [2.517, 3.112, -14.292], [4.697, 3.383, -14.357], [4.384, 5.464, -14.308], [1.664, 7.336, -14.318], [3.89, 7.6, -14.344], [-0.067, 4.875, -14.304], [0.427, 2.724, -14.319], [-1.646, 2.41, -14.295], [-2.104, 4.577, -14.291], [-0.354, 6.993, -14.304], [6.41, 5.782, -14.281], [-4.668, 6.368, -14.282], [-2.406, 6.804, -14.226], [-0.821, 9.12, -14.239], [2.128, 5.211, -14.167], [-4.408, 6.329, -12.532], [2.036, 5.326, -12.154], [-1.934, 7.994, -11.704], [-1.951, 2.74, -11.659], [0.019, 9.485, -11.645], [1.886, 8.055, -11.623], [-0.039, 4.086, -11.573], [-3.938, 4.088, -11.483], [4.082, 4.147, -11.508], [2.07, 2.731, -11.469], [7.663, 5.428, -9.714], [-1.905, 1.43, -9.685], [-1.912, 6.788, -9.666], [0.029, 5.442, -9.628], [1.932, 6.828, -9.605], [3.884, 5.488, -9.589], [-3.862, 5.444, -9.557], [-5.79, 6.803, -9.556], [-0.009, 9.545, -7.741], [-1.913, 8.158, -7.734], [-1.903, 2.721, -7.712], [0.006, 4.094, -7.691], [3.855, 4.08, -7.696], [1.918, 8.185, -7.681], [1.918, 2.737, -7.66], [-3.834, 4.068, -7.661], [1.923, 6.801, -5.773], [-1.92, 6.816, -5.786], [-1.914, 1.364, -5.78], [1.924, 1.354, -5.76], [-3.838, 5.448, -5.76], [0.0, -0.007, -5.784], [-0.003, 5.45, -5.769], [3.854, 5.442, -5.773], [-3.846, 4.08, -3.846], [0.0, 9.519, -3.846], [0.0, 4.08, -3.846], [3.846, 4.08, -3.846], [-1.923, 8.159, -3.846], [1.923, 2.72, -3.846], [1.923, 8.159, -3.846], [-1.923, 2.72, -3.846], [-1.923, 6.8, -1.923], [1.923, 1.36, -1.923], [1.923, 6.8, -1.923], [-1.923, 1.36, -1.923], [-7.693, 5.44, -1.923], [3.846, 5.44, -1.923], [-3.846, 5.44, -1.923], [0.0, 5.44, -1.923], [0.0, 9.519, 0.0], [3.846, 4.08, 0.0], [-3.846, 4.08, 0.0], [0.0, 4.08, 0.0], [1.923, 2.72, 0.0], [-1.923, 2.72, 0.0], [-1.923, 8.159, 0.0], [1.923, 8.159, 0.0], [1.923, 1.36, 1.923], [-1.923, 1.36, 1.923], [-1.923, 6.8, 1.923], [1.923, 6.8, 1.923], [3.846, 5.44, 1.923], [0.0, 5.44, 1.923], [-7.693, 5.44, 1.923], [-3.846, 5.44, 1.923], [3.846, 4.08, 3.846], [0.0, 4.08, 3.846], [0.0, 9.519, 3.846], [-3.846, 4.08, 3.846], [-1.923, 2.72, 3.846], [1.923, 8.159, 3.846], [1.923, 2.72, 3.846], [-1.923, 8.159, 3.846], [-1.923, 1.374, 5.786], [1.92, 6.792, 5.76], [1.919, 1.359, 5.775], [-1.918, 6.802, 5.781], [-0.003, 5.429, 5.786], [-3.843, 5.44, 5.776], [3.852, 5.444, 5.762], [-0.007, 0.007, 5.772], [3.854, 4.061, 7.663], [1.911, 8.172, 7.662], [1.912, 2.74, 7.687], [-3.844, 4.075, 7.7], [0.0, 9.529, 7.694], [-1.908, 8.154, 7.717], [-1.919, 2.711, 7.739], [-0.016, 4.101, 7.745], [3.822, 5.436, 9.558], [1.894, 6.795, 9.555], [-3.817, 5.48, 9.597], [-5.767, 6.822, 9.614], [-7.669, 5.432, 9.636], [5.773, 6.777, 9.672], [-1.915, 6.866, 9.693], [-0.039, 5.422, 9.719], [2.066, 8.157, 11.469], [-3.621, 4.138, 11.518], [3.741, 4.087, 11.488], [-0.041, 9.508, 11.581], [1.874, 2.61, 11.635], [0.002, 4.034, 11.646], [-1.964, 8.176, 11.67], [-1.94, 2.548, 11.705], [-5.666, 5.325, 12.162], [3.285, 6.324, 12.546], [-5.586, 5.2, 14.176], [-0.841, 3.674, 14.245], [5.266, 6.796, 14.226], [3.002, 6.355, 14.293], [-1.302, 5.768, 14.289], [-0.37, 1.54, 14.319], [5.571, 4.564, 14.302], [-1.67, 7.832, 14.31], [0.408, 8.151, 14.33], [-0.085, 10.298, 14.319], [1.653, 1.881, 14.323], [-3.824, 7.59, 14.358], [-3.329, 5.448, 14.32], [-3.014, 3.368, 14.365], [2.498, 8.538, 14.307], [1.352, 3.945, 14.387], [3.536, 4.134, 14.376], [0.729, 6.003, 14.329], [-5.552, 5.156, 16.299], [3.017, 6.384, 16.343], [0.442, 8.179, 16.405], [-3.0, 3.328, 16.406], [-0.426, 1.548, 16.409], [5.571, 4.575, 16.397], [-3.838, 7.564, 16.421], [1.309, 3.946, 16.394], [-1.288, 5.749, 16.408], [0.855, 6.061, 16.35], [2.555, 8.49, 16.351], [-3.418, 5.455, 16.355], [-0.84, 3.653, 16.361], [5.151, 6.686, 16.364], [0.012, 10.299, 16.367], [1.714, 1.834, 16.39], [3.452, 4.246, 16.382], [-1.699, 7.875, 16.392], [-3.836, 7.576, 18.512], [5.567, 4.558, 18.506], [-0.42, 1.536, 18.5], [-1.277, 5.761, 18.515], [0.437, 8.181, 18.501], [-5.544, 5.162, 18.481], [1.298, 3.953, 18.503], [3.003, 6.372, 18.472], [-2.985, 3.349, 18.502], [0.849, 6.054, 18.487], [2.564, 8.488, 18.48], [-3.406, 5.468, 18.472], [3.448, 4.267, 18.488], [5.15, 6.678, 18.506], [-0.845, 3.657, 18.507], [-1.689, 7.878, 18.485], [0.004, 10.291, 18.476], [1.711, 1.836, 18.505], [-1.698, 7.881, 20.606], [0.012, 10.301, 20.587], [1.721, 1.833, 20.604], [0.862, 6.069, 20.592], [2.568, 8.488, 20.594], [-3.413, 5.465, 20.594], [3.43, 4.255, 20.596], [5.14, 6.674, 20.596], [-0.843, 3.65, 20.599], [3.012, 6.382, 20.594], [-3.0, 3.35, 20.582], [-1.292, 5.76, 20.616], [5.547, 4.554, 20.603], [-0.416, 1.539, 20.585], [1.317, 3.96, 20.604], [0.441, 8.183, 20.584], [-5.53, 5.16, 20.622], [-3.839, 7.572, 20.578], [0.437, 8.179, 22.677], [-5.545, 5.158, 22.695], [-3.839, 7.581, 22.714], [3.008, 6.368, 22.686], [-2.986, 3.349, 22.718], [-1.28, 5.771, 22.69], [5.568, 4.551, 22.681], [-0.418, 1.537, 22.688], [1.287, 3.958, 22.691], [5.157, 6.679, 22.698], [-0.83, 3.662, 22.684], [0.867, 6.076, 22.692], [0.024, 10.298, 22.7], [1.71, 1.835, 22.708], [3.411, 4.248, 22.7], [2.557, 8.47, 22.706], [-3.425, 5.462, 22.718], [-1.695, 7.891, 22.723]]}}, {"contact_face": "(111)", "contact_strains_percent": [4.9, -3.6], "area_angstrom2": 62.8, "formula": "N40Si92Ti48", "electron_barrier_eV": 0.43, "hole_barrier_eV": 0.69, "interface_energy_J_per_m2": 1.82, "k_mesh": [6, 2, 1], "largest_force_eV_per_angstrom": 0.102, "relaxation_settled": true, "thickest_mixed_layer_angstrom": 0.0, "contact_atoms": 88, "contact_atoms_over_3.6_angstrom_from_the_semiconductors": 62, "structure_from_the_learned_potential": {"lattice_angstrom": [[0.0, 5.44, 0.0], [-11.539, 0.0, 0.0], [5.735, -2.593, 43.443]], "species": ["Ti", "Ti", "Ti", "Ti", "Ti", "Ti", "Ti", "Ti", "N", "N", "N", "N", "N", "N", "N", "N", "Ti", "Ti", "Ti", "Ti", "Ti", "Ti", "Ti", "Ti", "Si", "Si", "Si", "Si", "Si", "Si", "Si", "Si", "Si", "Si", "Si", "Si", "Si", "Si", "Si", "Si", "Si", "Si", "Si", "Si", "Si", "Si", "Si", "Si", "Si", "Si", "Si", "Si", "Si", "Si", "Si", "Si", "Si", "Si", "Si", "Si", "Si", "Si", "Si", "Si", "Si", "Si", "Si", "Si", "Si", "Si", "Si", "Si", "Si", "Si", "Si", "Si", "Si", "Si", "Si", "Si", "Si", "Si", "Si", "Si", "Si", "Si", "Si", "Si", "Si", "Si", "Si", "Si", "Si", "Si", "Si", "Si", "Si", "Si", "Si", "Si", "Si", "Si", "Si", "Si", "Si", "Si", "Si", "Si", "Si", "Si", "Si", "Si", "Si", "Si", "Si", "Si", "Ti", "Ti", "Ti", "Ti", "Ti", "Ti", "Ti", "Ti", "N", "N", "N", "N", "N", "N", "N", "N", "Ti", "Ti", "Ti", "Ti", "Ti", "Ti", "Ti", "Ti", "N", "N", "N", "N", "N", "N", "N", "N", "Ti", "Ti", "Ti", "Ti", "Ti", "Ti", "Ti", "Ti", "N", "N", "N", "N", "N", "N", "N", "N", "Ti", "Ti", "Ti", "Ti", "Ti", "Ti", "Ti", "Ti", "N", "N", "N", "N", "N", "N", "N", "N"], "cartesian_positions_angstrom": [[-3.329, 2.077, -18.104], [-0.369, 2.077, -18.106], [-1.85, 4.748, -18.116], [-10.475, 4.725, -18.024], [-9.043, 2.053, -17.992], [-4.761, 4.737, -18.017], [-6.188, 2.047, -17.979], [-7.616, 4.73, -17.945], [-1.849, 3.0, -16.95], [-0.396, 0.216, -16.925], [-3.294, 0.229, -16.918], [-10.512, 2.963, -16.789], [-4.724, 2.966, -16.78], [-9.064, 0.219, -16.759], [-6.163, 0.224, -16.746], [-7.616, 2.958, -16.71], [-1.841, 1.176, -15.96], [-10.548, 1.137, -15.729], [-4.668, 1.15, -15.689], [-3.236, 3.921, -15.691], [-0.467, 3.923, -15.69], [-7.618, 1.165, -15.6], [-9.105, 3.835, -15.541], [-6.138, 3.847, -15.537], [-1.875, 5.266, -13.833], [-1.973, 2.315, -13.818], [-10.763, 4.998, -13.644], [-4.486, 4.988, -13.624], [-9.331, 1.581, -13.553], [-5.948, 1.559, -13.538], [-7.64, 5.096, -13.508], [-1.917, 2.921, -11.584], [-11.408, 4.115, -11.552], [-3.953, 4.11, -11.509], [-9.546, 2.67, -11.47], [-5.8, 2.66, -11.455], [-7.669, 4.054, -11.423], [-1.91, 1.392, -9.737], [-11.514, 0.034, -9.64], [-3.849, 0.041, -9.618], [-9.582, 1.338, -9.559], [-5.78, 1.339, -9.543], [-7.68, 5.425, -9.534], [-1.913, 2.708, -7.751], [-0.005, 4.09, -7.719], [-3.82, 4.088, -7.709], [-9.619, 2.73, -7.671], [-5.753, 2.735, -7.662], [-7.686, 4.063, -7.639], [-1.917, 1.372, -5.793], [-9.625, 1.358, -5.761], [-5.752, 1.356, -5.759], [-0.006, -0.005, -5.778], [-7.69, 0.015, -5.751], [-3.83, -0.003, -5.774], [0.0, 4.08, -3.846], [-7.693, 4.08, -3.846], [-3.846, 4.08, -3.846], [-9.616, 2.72, -3.846], [-5.77, 2.72, -3.846], [-1.923, 2.72, -3.846], [-9.616, 1.36, -1.923], [-5.77, 1.36, -1.923], [-1.923, 1.36, -1.923], [-7.693, 0.0, -1.923], [-3.846, 0.0, -1.923], [0.0, 0.0, -1.923], [-7.693, 4.08, 0.0], [-3.846, 4.08, 0.0], [0.0, 4.08, 0.0], [-5.77, 2.72, 0.0], [-1.923, 2.72, 0.0], [-9.616, 2.72, 0.0], [-5.77, 1.36, 1.923], [-1.923, 1.36, 1.923], [-9.616, 1.36, 1.923], [-3.846, 0.0, 1.923], [0.0, 0.0, 1.923], [-7.693, 0.0, 1.923], [-3.846, 4.08, 3.846], [0.0, 4.08, 3.846], [-7.693, 4.08, 3.846], [-1.923, 2.72, 3.846], [-9.616, 2.72, 3.846], [-5.77, 2.72, 3.846], [-1.927, 1.345, 5.753], [-9.606, 1.362, 5.776], [-5.782, 1.365, 5.78], [0.009, 0.002, 5.761], [-7.694, -0.011, 5.793], [-3.863, 0.001, 5.763], [-1.93, 2.735, 7.644], [-11.535, 4.064, 7.666], [-3.861, 4.068, 7.673], [-9.605, 2.709, 7.714], [-5.79, 2.71, 7.722], [-7.696, 4.09, 7.75], [-0.032, 0.018, 9.549], [-1.93, 1.373, 9.54], [-3.832, 0.019, 9.562], [-9.638, 1.314, 9.624], [-5.763, 1.323, 9.642], [-7.698, 5.403, 9.737], [-1.926, 2.746, 11.43], [-0.055, 4.138, 11.462], [-3.8, 4.132, 11.474], [-9.748, 2.685, 11.518], [-5.661, 2.685, 11.552], [-7.709, 3.876, 11.586], [-1.897, 1.712, 13.518], [-0.212, 5.232, 13.546], [-3.591, 5.213, 13.561], [-10.3, 1.815, 13.635], [-5.022, 1.805, 13.648], [-7.761, 4.488, 13.817], [-7.672, 1.538, 13.833], [-3.372, 2.962, 15.544], [-0.402, 2.956, 15.541], [-1.884, 0.195, 15.601], [-9.041, 2.881, 15.692], [-6.272, 2.879, 15.693], [-10.476, 0.213, 15.696], [-4.814, 0.225, 15.727], [-7.647, 0.189, 15.96], [-1.883, 3.845, 16.713], [-0.43, 1.136, 16.753], [-3.332, 1.14, 16.762], [-10.529, 3.838, 16.785], [-4.779, 3.839, 16.792], [-9.099, 1.134, 16.92], [-6.204, 1.144, 16.925], [-7.655, 3.806, 16.954], [-1.883, 2.074, 17.948], [-0.454, 4.755, 17.986], [-3.31, 4.751, 17.994], [-10.566, 2.068, 18.02], [-4.742, 2.078, 18.026], [-9.133, 4.728, 18.108], [-7.654, 2.057, 18.118], [-6.175, 4.728, 18.108], [-0.456, 2.976, 19.244], [-10.565, 0.253, 19.269], [-3.304, 2.976, 19.248], [-1.88, 0.258, 19.231], [-6.189, 2.957, 19.307], [-4.738, 0.254, 19.272], [-9.115, 2.956, 19.305], [-7.652, 0.232, 19.313], [-3.311, 1.174, 20.502], [-1.882, 3.895, 20.498], [-6.196, 1.17, 20.527], [-4.746, 3.894, 20.517], [-9.11, 1.17, 20.527], [-7.654, 3.893, 20.534], [-0.454, 1.173, 20.501], [-10.559, 3.893, 20.516], [-1.88, 2.105, 21.722], [-0.453, 4.824, 21.722], [-4.745, 2.105, 21.722], [-3.308, 4.825, 21.722], [-7.652, 2.105, 21.722], [-6.194, 4.825, 21.722], [-10.556, 2.105, 21.722], [-9.109, 4.825, 21.722], [-4.746, 0.317, 22.928], [-3.31, 3.037, 22.943], [-7.653, 0.319, 22.912], [-6.196, 3.042, 22.918], [-10.559, 0.318, 22.929], [-9.11, 3.042, 22.92], [-1.881, 0.316, 22.947], [-0.453, 3.037, 22.945], [-3.303, 1.232, 24.196], [-1.879, 3.951, 24.213], [-6.188, 1.252, 24.137], [-4.736, 3.956, 24.171], [-9.116, 1.253, 24.139], [-7.652, 3.978, 24.131], [-0.456, 1.232, 24.2], [-10.564, 3.956, 24.175]]}, "structure_relaxed_in_r2scan": {"lattice_angstrom": [[0.0, 5.44, 0.0], [-11.539, 0.0, 0.0], [5.757, -2.646, 43.466]], "species": ["Ti", "Ti", "Ti", "Ti", "Ti", "Ti", "Ti", "Ti", "N", "N", "N", "N", "N", "N", "N", "N", "Ti", "Ti", "Ti", "Ti", "Ti", "Ti", "Ti", "Ti", "Si", "Si", "Si", "Si", "Si", "Si", "Si", "Si", "Si", "Si", "Si", "Si", "Si", "Si", "Si", "Si", "Si", "Si", "Si", "Si", "Si", "Si", "Si", "Si", "Si", "Si", "Si", "Si", "Si", "Si", "Si", "Si", "Si", "Si", "Si", "Si", "Si", "Si", "Si", "Si", "Si", "Si", "Si", "Si", "Si", "Si", "Si", "Si", "Si", "Si", "Si", "Si", "Si", "Si", "Si", "Si", "Si", "Si", "Si", "Si", "Si", "Si", "Si", "Si", "Si", "Si", "Si", "Si", "Si", "Si", "Si", "Si", "Si", "Si", "Si", "Si", "Si", "Si", "Si", "Si", "Si", "Si", "Si", "Si", "Si", "Si", "Si", "Si", "Si", "Si", "Si", "Si", "Ti", "Ti", "Ti", "Ti", "Ti", "Ti", "Ti", "Ti", "N", "N", "N", "N", "N", "N", "N", "N", "Ti", "Ti", "Ti", "Ti", "Ti", "Ti", "Ti", "Ti", "N", "N", "N", "N", "N", "N", "N", "N", "Ti", "Ti", "Ti", "Ti", "Ti", "Ti", "Ti", "Ti", "N", "N", "N", "N", "N", "N", "N", "N", "Ti", "Ti", "Ti", "Ti", "Ti", "Ti", "Ti", "Ti", "N", "N", "N", "N", "N", "N", "N", "N"], "cartesian_positions_angstrom": [[-3.34, 2.04, -18.102], [-0.418, 2.039, -18.103], [-1.879, 4.739, -18.106], [-10.516, 4.713, -18.048], [-9.077, 2.036, -18.027], [-4.783, 4.713, -18.047], [-6.22, 2.036, -18.026], [-7.649, 4.741, -17.986], [-1.88, 2.972, -16.937], [-0.434, 0.207, -16.922], [-3.326, 0.208, -16.921], [-10.538, 2.945, -16.82], [-4.761, 2.945, -16.817], [-9.098, 0.21, -16.799], [-6.2, 0.21, -16.797], [-7.649, 2.95, -16.764], [-1.879, 1.134, -15.864], [-10.568, 1.133, -15.764], [-4.732, 1.133, -15.761], [-3.289, 3.881, -15.712], [-0.471, 3.881, -15.71], [-7.651, 1.159, -15.638], [-9.115, 3.824, -15.586], [-6.186, 3.826, -15.585], [-1.88, 5.082, -13.816], [-1.884, 2.479, -13.839], [-10.766, 4.97, -13.682], [-4.522, 4.971, -13.68], [-9.361, 1.635, -13.609], [-5.949, 1.626, -13.608], [-7.671, 5.04, -13.576], [-1.896, 2.935, -11.57], [-11.386, 4.13, -11.545], [-3.947, 4.124, -11.539], [-9.527, 2.666, -11.483], [-5.806, 2.663, -11.483], [-7.665, 4.079, -11.438], [-1.902, 1.382, -9.735], [-11.492, 0.037, -9.633], [-3.852, 0.037, -9.63], [-9.566, 1.35, -9.559], [-5.779, 1.35, -9.557], [-7.672, 5.426, -9.533], [-1.908, 2.705, -7.755], [-0.0, 4.09, -7.719], [-3.817, 4.089, -7.717], [-9.609, 2.738, -7.67], [-5.747, 2.738, -7.669], [-7.679, 4.068, -7.636], [-1.915, 1.373, -5.794], [-9.622, 1.358, -5.765], [-5.748, 1.358, -5.764], [-0.004, -0.005, -5.778], [-7.685, 0.018, -5.75], [-3.825, -0.005, -5.778], [0.0, 4.08, -3.846], [-7.693, 4.08, -3.846], [-3.846, 4.08, -3.846], [-9.616, 2.72, -3.846], [-5.77, 2.72, -3.846], [-1.923, 2.72, -3.846], [-9.616, 1.36, -1.923], [-5.77, 1.36, -1.923], [-1.923, 1.36, -1.923], [-7.693, 0.0, -1.923], [-3.846, 0.0, -1.923], [0.0, 0.0, -1.923], [-7.693, 4.08, 0.0], [-3.846, 4.08, 0.0], [0.0, 4.08, 0.0], [-5.77, 2.72, 0.0], [-1.923, 2.72, 0.0], [-9.616, 2.72, 0.0], [-5.77, 1.36, 1.923], [-1.923, 1.36, 1.923], [-9.616, 1.36, 1.923], [-3.846, 0.0, 1.923], [0.0, 0.0, 1.923], [-7.693, 0.0, 1.923], [-3.846, 4.08, 3.846], [0.0, 4.08, 3.846], [-7.693, 4.08, 3.846], [-1.923, 2.72, 3.846], [-9.616, 2.72, 3.846], [-5.77, 2.72, 3.846], [-1.919, 1.345, 5.75], [-9.599, 1.367, 5.778], [-5.778, 1.367, 5.779], [0.018, 0.004, 5.762], [-7.688, -0.01, 5.792], [-3.856, 0.004, 5.763], [-1.916, 2.737, 7.634], [-11.524, 4.067, 7.668], [-3.846, 4.067, 7.669], [-9.593, 2.716, 7.716], [-5.777, 2.716, 7.717], [-7.685, 4.1, 7.753], [-0.018, 0.017, 9.554], [-1.912, 1.38, 9.531], [-3.805, 0.017, 9.556], [-9.631, 1.33, 9.628], [-5.731, 1.33, 9.63], [-7.681, 5.425, 9.731], [-1.908, 2.729, 11.433], [-0.047, 4.144, 11.478], [-3.769, 4.142, 11.48], [-9.728, 2.682, 11.536], [-5.628, 2.68, 11.54], [-7.678, 3.873, 11.566], [-1.892, 1.774, 13.573], [-0.194, 5.178, 13.605], [-3.606, 5.173, 13.607], [-10.322, 1.843, 13.676], [-5.017, 1.841, 13.677], [-7.67, 4.338, 13.832], [-7.666, 1.734, 13.811], [-3.359, 2.993, 15.579], [-0.43, 2.992, 15.58], [-1.896, 0.218, 15.633], [-9.074, 2.935, 15.705], [-6.255, 2.936, 15.705], [-10.516, 0.243, 15.756], [-4.812, 0.244, 15.758], [-7.664, 0.243, 15.858], [-1.894, 3.867, 16.76], [-0.445, 1.167, 16.792], [-3.343, 1.168, 16.792], [-10.545, 3.871, 16.812], [-4.782, 3.872, 16.813], [-9.11, 1.169, 16.915], [-6.218, 1.17, 16.915], [-7.664, 3.845, 16.931], [-1.894, 2.076, 17.981], [-0.465, 4.782, 18.02], [-3.322, 4.782, 18.021], [-10.566, 2.104, 18.042], [-4.761, 2.104, 18.042], [-9.124, 4.778, 18.096], [-7.663, 2.078, 18.099], [-6.202, 4.778, 18.097], [-0.465, 2.982, 19.27], [-10.566, 0.261, 19.288], [-3.321, 2.983, 19.27], [-1.893, 0.272, 19.259], [-6.206, 2.974, 19.308], [-4.76, 0.261, 19.288], [-9.12, 2.973, 19.308], [-7.663, 0.259, 19.316], [-3.331, 1.146, 20.544], [-1.892, 3.899, 20.509], [-6.208, 1.145, 20.567], [-4.768, 3.886, 20.545], [-9.116, 1.146, 20.567], [-7.663, 3.908, 20.538], [-0.456, 1.146, 20.544], [-10.557, 3.886, 20.545], [-1.893, 2.086, 21.73], [-0.464, 4.806, 21.73], [-4.761, 2.086, 21.73], [-3.321, 4.806, 21.73], [-7.662, 2.086, 21.73], [-6.212, 4.806, 21.73], [-10.563, 2.086, 21.73], [-9.113, 4.806, 21.73], [-4.767, 0.286, 22.915], [-3.33, 3.027, 22.916], [-7.663, 0.264, 22.922], [-6.208, 3.027, 22.892], [-10.557, 0.286, 22.915], [-9.116, 3.027, 22.892], [-1.892, 0.272, 22.951], [-0.455, 3.027, 22.916], [-3.32, 1.19, 24.189], [-1.892, 3.899, 24.201], [-6.205, 1.198, 24.151], [-4.759, 3.91, 24.171], [-9.119, 1.199, 24.152], [-7.662, 3.913, 24.144], [-0.464, 1.19, 24.19], [-10.565, 3.911, 24.172]]}}, {"contact_face": "(111)", "contact_strains_percent": [2.3, -4.1], "area_angstrom2": 83.7, "formula": "N55Si114Ti66", "electron_barrier_eV": 0.42, "hole_barrier_eV": 0.7, "interface_energy_J_per_m2": 1.95, "k_mesh": [4, 4, 1], "largest_force_eV_per_angstrom": 0.115, "relaxation_settled": true, "thickest_mixed_layer_angstrom": 0.0, "contact_atoms": 121, "contact_atoms_over_3.6_angstrom_from_the_semiconductors": 81, "structure_from_the_learned_potential": {"lattice_angstrom": [[7.693, 0.0, 0.0], [0.0, 10.879, 0.0], [3.316, -2.504, 41.617]], "species": ["Ti", "Ti", "Ti", "Ti", "Ti", "Ti", "Ti", "Ti", "Ti", "Ti", "Ti", "N", "N", "N", "N", "N", "N", "N", "N", "N", "N", "N", "Ti", "Ti", "Ti", "Ti", "Ti", "Ti", "Ti", "Ti", "Ti", "Ti", "Ti", "Si", "Si", "Si", "Si", "Si", "Si", "Si", "Si", "Si", "Si", "Si", "Si", "Si", "Si", "Si", "Si", "Si", "Si", "Si", "Si", "Si", "Si", "Si", "Si", "Si", "Si", "Si", "Si", "Si", "Si", "Si", "Si", "Si", "Si", "Si", "Si", "Si", "Si", "Si", "Si", "Si", "Si", "Si", "Si", "Si", "Si", "Si", "Si", "Si", "Si", "Si", "Si", "Si", "Si", "Si", "Si", "Si", "Si", "Si", "Si", "Si", "Si", "Si", "Si", "Si", "Si", "Si", "Si", "Si", "Si", "Si", "Si", "Si", "Si", "Si", "Si", "Si", "Si", "Si", "Si", "Si", "Si", "Si", "Si", "Si", "Si", "Si", "Si", "Si", "Si", "Si", "Si", "Si", "Si", "Si", "Si", "Si", "Si", "Si", "Si", "Si", "Si", "Si", "Si", "Si", "Si", "Si", "Si", "Si", "Si", "Si", "Si", "Si", "Si", "Ti", "Ti", "Ti", "Ti", "Ti", "Ti", "Ti", "Ti", "Ti", "Ti", "Ti", "N", "N", "N", "N", "N", "N", "N", "N", "N", "N", "N", "Ti", "Ti", "Ti", "Ti", "Ti", "Ti", "Ti", "Ti", "Ti", "Ti", "Ti", "N", "N", "N", "N", "N", "N", "N", "N", "N", "N", "N", "Ti", "Ti", "Ti", "Ti", "Ti", "Ti", "Ti", "Ti", "Ti", "Ti", "Ti", "N", "N", "N", "N", "N", "N", "N", "N", "N", "N", "N", "Ti", "Ti", "Ti", "Ti", "Ti", "Ti", "Ti", "Ti", "Ti", "Ti", "Ti", "N", "N", "N", "N", "N", "N", "N", "N", "N", "N", "N"], "cartesian_positions_angstrom": [[4.12, 9.07, -16.065], [5.495, 4.148, -16.059], [7.596, 2.122, -16.068], [2.006, 0.166, -16.066], [2.706, 3.159, -16.06], [1.308, 8.058, -16.037], [6.907, 10.075, -16.044], [4.811, 1.168, -16.037], [3.402, 6.108, -16.017], [0.618, 5.142, -16.01], [6.234, 7.09, -16.007], [5.94, 2.465, -14.886], [3.15, 1.516, -14.881], [2.502, 9.387, -14.858], [3.858, 4.453, -14.836], [0.341, 0.475, -14.849], [1.066, 3.462, -14.839], [5.268, 10.41, -14.842], [4.591, 7.433, -14.826], [6.655, 5.451, -14.796], [7.378, 8.409, -14.79], [1.77, 6.42, -14.762], [7.08, 3.761, -13.775], [1.511, 1.786, -13.754], [0.868, 9.722, -13.724], [3.623, 10.76, -13.732], [2.951, 7.775, -13.673], [5.712, 8.807, -13.662], [4.998, 5.791, -13.646], [4.291, 2.799, -13.646], [6.416, 0.846, -13.599], [2.218, 4.73, -13.582], [0.135, 6.732, -13.527], [3.829, 9.277, -11.662], [6.003, 2.754, -11.623], [2.344, 2.825, -11.616], [0.348, 4.474, -11.601], [7.286, 9.643, -11.59], [1.534, 8.11, -11.582], [5.724, 7.532, -11.572], [4.139, 4.412, -11.547], [3.876, 10.816, -9.784], [1.974, 1.358, -9.751], [5.776, 1.401, -9.696], [7.66, 0.049, -9.654], [1.88, 6.882, -9.568], [3.819, 5.489, -9.507], [0.057, 5.438, -9.496], [5.792, 6.719, -9.433], [1.933, 2.64, -7.726], [3.875, 9.573, -7.74], [0.028, 9.583, -7.701], [5.736, 2.708, -7.717], [1.948, 8.227, -7.668], [3.807, 4.054, -7.662], [5.801, 8.224, -7.656], [0.016, 3.998, -7.668], [5.779, 6.801, -5.771], [5.766, 1.368, -5.775], [1.925, 6.812, -5.775], [1.933, 1.344, -5.764], [-0.001, 0.018, -5.757], [0.009, 5.426, -5.78], [3.857, 0.002, -5.775], [3.841, 5.445, -5.764], [0.0, 9.519, -3.846], [0.0, 4.08, -3.846], [3.846, 9.519, -3.846], [3.846, 4.08, -3.846], [1.923, 2.72, -3.846], [1.923, 8.159, -3.846], [5.77, 2.72, -3.846], [5.77, 8.159, -3.846], [1.923, 1.36, -1.923], [1.923, 6.8, -1.923], [5.77, 1.36, -1.923], [5.77, 6.8, -1.923], [3.846, 5.44, -1.923], [3.846, 0.0, -1.923], [0.0, 5.44, -1.923], [0.0, 0.0, -1.923], [3.846, 4.08, 0.0], [3.846, 9.519, 0.0], [0.0, 4.08, 0.0], [0.0, 9.519, 0.0], [5.77, 8.159, 0.0], [5.77, 2.72, 0.0], [1.923, 8.159, 0.0], [1.923, 2.72, 0.0], [5.77, 6.8, 1.923], [5.77, 1.36, 1.923], [1.923, 6.8, 1.923], [1.923, 1.36, 1.923], [0.0, 0.0, 1.923], [0.0, 5.44, 1.923], [3.846, 0.0, 1.923], [3.846, 5.44, 1.923], [0.0, 9.519, 3.846], [0.0, 4.08, 3.846], [3.846, 9.519, 3.846], [3.846, 4.08, 3.846], [1.923, 2.72, 3.846], [1.923, 8.159, 3.846], [5.77, 2.72, 3.846], [5.77, 8.159, 3.846], [1.917, 1.37, 5.775], [1.92, 6.782, 5.762], [5.77, 1.357, 5.765], [5.763, 6.802, 5.78], [3.848, 5.442, 5.769], [3.838, -0.006, 5.771], [-0.012, 5.448, 5.775], [-0.001, -0.011, 5.772], [0.004, 9.455, 7.663], [1.906, 2.793, 7.663], [3.822, 9.467, 7.668], [5.78, 2.75, 7.665], [3.858, 4.11, 7.712], [1.914, 8.088, 7.715], [5.757, 8.12, 7.744], [7.675, 4.143, 7.74], [3.798, 0.07, 9.473], [5.778, 1.275, 9.477], [1.882, 1.383, 9.514], [0.029, 10.862, 9.519], [3.852, 5.418, 9.693], [1.923, 6.762, 9.693], [5.756, 6.812, 9.744], [7.661, 5.424, 9.762], [3.847, 9.741, 11.427], [5.719, 2.464, 11.448], [0.112, 9.604, 11.482], [3.853, 3.879, 11.486], [1.867, 2.622, 11.502], [5.774, 8.432, 11.488], [2.056, 8.26, 11.5], [7.576, 3.889, 11.583], [0.048, 10.756, 13.538], [5.79, 1.31, 13.543], [1.84, 1.553, 13.582], [3.707, 10.686, 13.611], [2.233, 7.304, 13.628], [6.757, 4.566, 13.692], [4.089, 4.538, 13.695], [1.693, 4.884, 13.744], [5.541, 8.264, 13.781], [7.554, 6.806, 13.847], [7.351, 1.964, 15.585], [3.818, 8.876, 15.623], [1.766, 0.013, 15.64], [2.462, 3.078, 15.645], [6.622, 9.887, 15.697], [3.134, 5.942, 15.743], [5.276, 3.955, 15.766], [4.531, 1.007, 15.749], [5.964, 6.922, 15.828], [1.032, 7.901, 15.823], [0.334, 4.983, 15.86], [4.977, 10.23, 16.849], [2.878, 1.344, 16.848], [0.804, 3.289, 16.86], [0.105, 0.348, 16.848], [2.202, 9.26, 16.863], [5.714, 2.302, 16.879], [4.278, 7.267, 16.899], [3.604, 4.307, 16.925], [7.069, 8.26, 16.927], [1.507, 6.29, 16.956], [6.374, 5.273, 16.983], [1.244, 1.658, 18.065], [3.338, 10.556, 18.083], [6.155, 0.668, 18.086], [0.548, 9.589, 18.094], [4.038, 2.639, 18.096], [5.419, 8.604, 18.111], [6.848, 3.599, 18.122], [2.654, 7.62, 18.131], [4.726, 5.614, 18.146], [1.952, 4.613, 18.145], [7.537, 6.615, 18.188], [4.498, 0.992, 19.342], [1.7, 0.01, 19.344], [6.594, 9.9, 19.352], [5.193, 3.949, 19.363], [2.398, 2.957, 19.351], [7.297, 1.966, 19.353], [5.882, 6.938, 19.377], [3.09, 5.942, 19.376], [0.298, 4.939, 19.376], [3.792, 8.923, 19.364], [1.0, 7.935, 19.372], [3.541, 4.28, 20.624], [0.746, 3.29, 20.619], [5.642, 2.303, 20.616], [4.24, 7.26, 20.626], [1.444, 6.264, 20.631], [6.341, 5.272, 20.631], [4.94, 10.227, 20.613], [2.144, 9.239, 20.617], [7.039, 8.25, 20.626], [2.844, 1.319, 20.61], [0.048, 0.332, 20.612], [3.988, 2.629, 21.839], [1.192, 1.641, 21.84], [6.087, 0.654, 21.837], [4.684, 5.595, 21.841], [1.888, 4.604, 21.843], [6.784, 3.617, 21.84], [5.385, 8.566, 21.84], [2.587, 7.575, 21.843], [7.482, 6.585, 21.844], [3.289, 10.547, 21.837], [0.492, 9.556, 21.84], [3.03, 5.914, 23.066], [0.233, 4.926, 23.064], [5.128, 3.941, 23.066], [3.728, 8.887, 23.052], [0.931, 7.896, 23.056], [5.826, 6.904, 23.057], [4.427, 0.979, 23.057], [1.631, -0.011, 23.054], [6.524, 9.878, 23.05], [2.333, 2.954, 23.066], [7.225, 1.969, 23.057], [3.485, 4.263, 24.329], [0.683, 3.286, 24.329], [5.576, 2.3, 24.324], [4.178, 7.222, 24.316], [1.392, 6.237, 24.321], [6.28, 5.251, 24.324], [4.879, 10.202, 24.305], [2.077, 9.205, 24.306], [6.979, 8.22, 24.305], [2.782, 1.305, 24.322], [-0.018, 0.316, 24.309]]}, "structure_relaxed_in_r2scan": {"lattice_angstrom": [[7.693, 0.0, 0.0], [0.0, 10.879, 0.0], [3.309, -2.327, 41.624]], "species": ["Ti", "Ti", "Ti", "Ti", "Ti", "Ti", "Ti", "Ti", "Ti", "Ti", "Ti", "N", "N", "N", "N", "N", "N", "N", "N", "N", "N", "N", "Ti", "Ti", "Ti", "Ti", "Ti", "Ti", "Ti", "Ti", "Ti", "Ti", "Ti", "Si", "Si", "Si", "Si", "Si", "Si", "Si", "Si", "Si", "Si", "Si", "Si", "Si", "Si", "Si", "Si", "Si", "Si", "Si", "Si", "Si", "Si", "Si", "Si", "Si", "Si", "Si", "Si", "Si", "Si", "Si", "Si", "Si", "Si", "Si", "Si", "Si", "Si", "Si", "Si", "Si", "Si", "Si", "Si", "Si", "Si", "Si", "Si", "Si", "Si", "Si", "Si", "Si", "Si", "Si", "Si", "Si", "Si", "Si", "Si", "Si", "Si", "Si", "Si", "Si", "Si", "Si", "Si", "Si", "Si", "Si", "Si", "Si", "Si", "Si", "Si", "Si", "Si", "Si", "Si", "Si", "Si", "Si", "Si", "Si", "Si", "Si", "Si", "Si", "Si", "Si", "Si", "Si", "Si", "Si", "Si", "Si", "Si", "Si", "Si", "Si", "Si", "Si", "Si", "Si", "Si", "Si", "Si", "Si", "Si", "Si", "Si", "Si", "Si", "Ti", "Ti", "Ti", "Ti", "Ti", "Ti", "Ti", "Ti", "Ti", "Ti", "Ti", "N", "N", "N", "N", "N", "N", "N", "N", "N", "N", "N", "Ti", "Ti", "Ti", "Ti", "Ti", "Ti", "Ti", "Ti", "Ti", "Ti", "Ti", "N", "N", "N", "N", "N", "N", "N", "N", "N", "N", "N", "Ti", "Ti", "Ti", "Ti", "Ti", "Ti", "Ti", "Ti", "Ti", "Ti", "Ti", "N", "N", "N", "N", "N", "N", "N", "N", "N", "N", "N", "Ti", "Ti", "Ti", "Ti", "Ti", "Ti", "Ti", "Ti", "Ti", "Ti", "Ti", "N", "N", "N", "N", "N", "N", "N", "N", "N", "N", "N"], "cartesian_positions_angstrom": [[4.128, 9.002, -16.054], [5.515, 4.075, -16.071], [7.617, 2.072, -16.094], [2.006, 0.106, -16.081], [2.719, 3.106, -16.071], [1.324, 8.038, -16.052], [6.918, 10.006, -16.043], [4.807, 1.112, -16.069], [3.426, 6.057, -16.014], [0.624, 5.062, -16.042], [6.235, 7.041, -16.022], [5.938, 2.398, -14.889], [3.151, 1.478, -14.879], [2.511, 9.335, -14.854], [3.862, 4.392, -14.846], [0.343, 0.412, -14.834], [1.073, 3.398, -14.847], [5.265, 10.358, -14.835], [4.592, 7.375, -14.796], [6.659, 5.373, -14.821], [7.379, 8.351, -14.8], [1.785, 6.368, -14.8], [7.091, 3.687, -13.76], [1.523, 1.734, -13.773], [0.873, 9.646, -13.714], [3.627, 10.714, -13.768], [2.932, 7.722, -13.643], [5.695, 8.731, -13.638], [5.033, 5.729, -13.67], [4.284, 2.769, -13.662], [6.418, 0.787, -13.688], [2.224, 4.691, -13.59], [0.163, 6.644, -13.622], [3.678, 9.259, -11.714], [6.024, 2.666, -11.658], [2.323, 2.828, -11.648], [0.28, 4.604, -11.643], [7.2, 9.715, -11.621], [1.286, 7.936, -11.614], [6.285, 7.335, -11.641], [4.131, 4.407, -11.578], [3.834, 10.789, -9.829], [1.948, 1.366, -9.765], [5.729, 1.403, -9.679], [7.621, 0.059, -9.662], [1.878, 6.879, -9.56], [3.841, 5.512, -9.546], [0.071, 5.398, -9.459], [5.835, 6.725, -9.46], [1.944, 2.632, -7.728], [3.864, 9.597, -7.757], [0.03, 9.601, -7.706], [5.712, 2.721, -7.713], [1.949, 8.239, -7.667], [3.797, 4.092, -7.675], [5.799, 8.248, -7.69], [0.021, 3.971, -7.644], [5.777, 6.823, -5.797], [5.756, 1.371, -5.78], [1.917, 6.817, -5.784], [1.943, 1.344, -5.767], [0.001, 0.026, -5.756], [0.0, 5.43, -5.775], [3.858, -0.006, -5.77], [3.841, 5.46, -5.76], [0.0, 9.519, -3.846], [0.0, 4.08, -3.846], [3.846, 9.519, -3.846], [3.846, 4.08, -3.846], [1.923, 2.72, -3.846], [1.923, 8.159, -3.846], [5.77, 2.72, -3.846], [5.77, 8.159, -3.846], [1.923, 1.36, -1.923], [1.923, 6.8, -1.923], [5.77, 1.36, -1.923], [5.77, 6.8, -1.923], [3.846, 5.44, -1.923], [3.846, 0.0, -1.923], [0.0, 5.44, -1.923], [0.0, 0.0, -1.923], [3.846, 4.08, 0.0], [3.846, 9.519, 0.0], [0.0, 4.08, 0.0], [0.0, 9.519, 0.0], [5.77, 8.159, 0.0], [5.77, 2.72, 0.0], [1.923, 8.159, 0.0], [1.923, 2.72, 0.0], [5.77, 6.8, 1.923], [5.77, 1.36, 1.923], [1.923, 6.8, 1.923], [1.923, 1.36, 1.923], [0.0, 0.0, 1.923], [0.0, 5.44, 1.923], [3.846, 0.0, 1.923], [3.846, 5.44, 1.923], [0.0, 9.519, 3.846], [0.0, 4.08, 3.846], [3.846, 9.519, 3.846], [3.846, 4.08, 3.846], [1.923, 2.72, 3.846], [1.923, 8.159, 3.846], [5.77, 2.72, 3.846], [5.77, 8.159, 3.846], [1.926, 1.365, 5.774], [1.927, 6.77, 5.751], [5.783, 1.354, 5.766], [5.775, 6.794, 5.78], [3.859, 5.429, 5.78], [3.85, -0.013, 5.782], [-0.002, 5.434, 5.784], [0.011, -0.018, 5.78], [0.012, 9.432, 7.663], [1.912, 2.787, 7.662], [3.835, 9.446, 7.675], [5.796, 2.741, 7.669], [3.87, 4.095, 7.724], [1.928, 8.065, 7.703], [5.767, 8.098, 7.75], [7.684, 4.142, 7.762], [3.825, 0.065, 9.463], [5.796, 1.295, 9.498], [1.901, 1.361, 9.499], [0.035, 10.853, 9.512], [3.87, 5.42, 9.692], [1.94, 6.767, 9.694], [5.76, 6.828, 9.776], [7.67, 5.439, 9.78], [3.865, 9.773, 11.446], [5.777, 2.471, 11.486], [0.142, 9.625, 11.495], [3.881, 3.887, 11.492], [1.921, 2.579, 11.479], [5.8, 8.436, 11.548], [2.069, 8.263, 11.497], [7.671, 3.909, 11.616], [0.114, 10.746, 13.576], [5.836, 1.28, 13.575], [1.776, 1.682, 13.644], [3.791, 10.586, 13.687], [2.072, 7.267, 13.606], [6.727, 4.573, 13.721], [4.02, 4.539, 13.733], [1.606, 4.857, 13.71], [5.335, 8.297, 13.832], [7.39, 6.82, 13.805], [7.294, 2.048, 15.651], [3.77, 8.984, 15.704], [1.741, 0.105, 15.671], [2.386, 3.168, 15.692], [6.549, 10.026, 15.702], [3.074, 6.033, 15.737], [5.234, 4.06, 15.79], [4.482, 1.114, 15.744], [5.893, 7.035, 15.861], [0.962, 8.009, 15.794], [0.281, 5.086, 15.871], [4.917, 10.337, 16.892], [2.834, 1.441, 16.883], [0.745, 3.394, 16.888], [0.055, 0.447, 16.874], [2.135, 9.345, 16.885], [5.657, 2.402, 16.9], [4.227, 7.36, 16.939], [3.555, 4.422, 16.94], [7.012, 8.371, 16.921], [1.453, 6.402, 16.959], [6.326, 5.383, 16.997], [1.194, 1.756, 18.088], [3.278, 10.656, 18.108], [6.087, 0.763, 18.108], [0.475, 9.673, 18.099], [3.977, 2.742, 18.112], [5.388, 8.704, 18.139], [6.791, 3.708, 18.14], [2.588, 7.696, 18.133], [4.688, 5.7, 18.165], [1.897, 4.734, 18.157], [7.498, 6.715, 18.196], [4.45, 1.095, 19.361], [1.651, 0.109, 19.361], [6.547, 10.0, 19.376], [5.149, 4.047, 19.387], [2.348, 3.065, 19.369], [7.251, 2.072, 19.374], [5.842, 7.038, 19.399], [3.047, 6.044, 19.395], [0.253, 5.045, 19.401], [3.744, 9.018, 19.379], [0.954, 8.033, 19.391], [3.51, 4.377, 20.648], [0.728, 3.396, 20.652], [5.61, 2.409, 20.65], [4.209, 7.361, 20.655], [1.418, 6.366, 20.664], [6.317, 5.374, 20.665], [4.907, 10.324, 20.639], [2.107, 9.334, 20.638], [7.005, 8.351, 20.66], [2.818, 1.423, 20.638], [0.019, 0.43, 20.63], [3.963, 2.74, 21.851], [1.163, 1.746, 21.846], [6.058, 0.762, 21.843], [4.66, 5.703, 21.859], [1.865, 4.716, 21.858], [6.76, 3.724, 21.848], [5.357, 8.672, 21.848], [2.56, 7.683, 21.855], [7.458, 6.692, 21.857], [3.257, 10.645, 21.846], [0.462, 9.666, 21.85], [3.008, 6.027, 23.056], [0.212, 5.037, 23.064], [5.112, 4.048, 23.064], [3.713, 8.99, 23.043], [0.913, 8.011, 23.044], [5.816, 7.022, 23.056], [4.393, 1.087, 23.04], [1.604, 0.106, 23.037], [6.495, 9.992, 23.039], [2.315, 3.06, 23.052], [7.201, 2.08, 23.048], [3.473, 4.383, 24.331], [0.676, 3.401, 24.331], [5.574, 2.417, 24.32], [4.168, 7.337, 24.311], [1.38, 6.356, 24.321], [6.271, 5.364, 24.328], [4.867, 10.319, 24.303], [2.07, 9.325, 24.304], [6.97, 8.332, 24.305], [2.77, 1.418, 24.314], [-0.028, 0.431, 24.305]]}}], "notes_on_the_results": {"notes": ["the chemical potentials given are in the middle of the range that the two crystals allow; the search could add or remove atoms at those, as if from a reservoir, and the interface energy includes what that gained; had the two crystals been their only source, with pure elements left over, the same cells would give about 3.5 J/m², or less if those elements reacted in turn"]}, "run_times": ["structure search with the learned potential PET-MAD, 7 runs (103 to 298 atoms): 385 to 1,347 s each on 16 vCPUs (AMD EPYC, Intel Xeon).", "r²SCAN relaxation in our DFT code, 4 runs (180 to 235 atoms): 372 to 418 s each on 16 vCPUs (AMD EPYC, Intel Xeon).", "r²SCAN single point in our DFT code (214 atoms): 1,228 s on 16 vCPUs (AMD EPYC).", "r²SCAN single point in our DFT code, 2 runs (234 to 235 atoms): 139 to 254 s each on 60 vCPUs (AMD EPYC).", "r²SCAN single point in our DFT code (180 atoms): 112 s on 16 vCPUs (AMD EPYC)."]}